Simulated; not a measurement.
{"formula": "Mg2OSe", "space_group": "Pmmn", "property": "point defect", "of": {"defect": "interstitial Se"}, "method": {"name": "HSE06 supercell at one k-point, with the atoms held where r²SCAN left them after a search in PBEsol, and corrected for its size", "program": "VASP 6.6.1, with our DFT code for the band gap and the permittivities, and pydefect 0.10.1 for the correction"}, "notes": ["Charges from +2 to −2 were calculated, in a supercell of 64 atoms whose images lie 10.9 Å apart. There, at one mean-value k-point, away from Γ, VASP relaxed 22 defect structures with PBEsol, and then, with r²SCAN, the best at each charge that the defect held. A relaxation stops, often at its first step in the second functional, once it is predicted to gain under 4 meV more in the first or 8 meV in the second, and that gain is counted. One that runs out of steps may have up to 50 meV left. The size correction (after Kumagai and Oba) uses a static permittivity of 12.6 to 15.2 by axis.", "Only its likeliest places were calculated, so a lower one may have been missed. Only the nearest neighbours are listed, so longer bonds may be left out.", "The remaining notes are on the crystal's structure and ground state.", "The gap in r²SCAN is typically 20 to 30% too narrow, by our tests."], "caution": "Some of these results are doubtful; see the notes after them.", "values": {"host_band_gap_eV": 3.57, "stable_charges": [2, 0, -2], "further_charges_may_be_stable": true, "transition_levels": [{"charges": "+2/0", "above_valence_band_eV": 0.26, "below_conduction_band_eV": 3.31}, {"charges": "0/-2", "above_valence_band_eV": 2.73, "below_conduction_band_eV": 0.84}]}, "structure": {"origin_choice": 2, "cell": {"a": 3.684, "b": 4.047, "c": 8.092}, "sites": [["Mg", "2a", 0.25, 0.25, 0.1697], ["Mg", "2b", 0.25, 0.75, 0.4538], ["O", "2a", 0.25, 0.25, 0.4237], ["Se", "2a", 0.25, 0.25, 0.8339]], "relaxed_in": "r²SCAN", "starting_structure": "a calculated one from the Alexandria database"}, "ground_state": {"method": "r²SCAN", "program": "our DFT code", "energy_above_hull_meV_per_atom": 71, "magnetic_order": "none"}, "notes_on_the_results": {"notes": ["VASP then ran HSE06 on five of the defect's structures and on the perfect cell, with the atoms held. Those are the states that were stable in r²SCAN or might become so, and the hybrid hasn't tested any other charge. The valence-band top is the perfect cell's highest level, moved by r²SCAN's step from its k-point to the true top, and the gap of 3.6 eV is HSE06's by our DFT code.", "As the Fermi level rises through the gap, the defect's charge goes from +2 to 0, then −2. (+2/0) lies 0.26 eV above the valence-band top and 3.31 eV below the conduction-band bottom. It takes more than one electron at once, but there the charge +1 lies 0.00 eV higher, so near that a negative U isn't shown. (0/−2) lies 2.73 eV above the valence-band top and 0.84 eV below the conduction-band bottom. It takes more than one electron at once (negative U), and there the charge −1 lies 0.31 eV higher.", "Counting from the valence-band top, the study from r²SCAN's energies, in the same gap, has (+2/+1) at 0.28 eV; (+1/0) at 0.39 eV; (0/−2) at 2.81 eV.", "At a charge of −2, it has 4 Mg at 2.42 to 2.56 Å and 2 Se at 2.89 Å. At a charge of 0, it has 1 Se at 2.26 Å and 3 Mg at 2.45 to 2.47 Å, and one Se atom has moved 1.0 Å away from it. At a charge of +2, it has 3 Se at 2.39 to 2.51 Å and 3 Mg at 2.45 to 2.82 Å, and 2 Mg atoms have moved 0.7 to 0.8 Å away from it.", "That near the valence-band top, and at so high a charge, (+2/0) may not lie in the gap at all, given the error of the correction for the cell's size.", "HSE06 often makes so wide a gap too narrow, by a few tenths of an eV or, in the widest, by over 2 eV, so levels may lie further from one edge or both than is given, and one just inside the true gap may be missed."], "on_the_method": {"known_error": "This sort of defect wasn't checked systematically, but donors' levels deeper than 0.1 eV were 0.3 eV from measured ones on average, and anion vacancies' 0.5 eV."}}, "run_times": {"this_property": ["Our DFT code, r²SCAN single point (8 atoms, 72 k-points): 5 s on 4 vCPUs (Intel Xeon 6975P-C).", "Our DFT code, HSE06 single point with band energies (8 atoms, 75 k-points, bands at 3 k-points): 28 s on 16 vCPUs (Intel Xeon).", "Our DFT code, r²SCAN single point with band energies (8 atoms, 160 k-points, bands at 4 k-points): 5 s on 4 vCPUs (AMD EPYC 9R45).", "Our DFT code, r²SCAN DFPT Γ-point phonons, permittivity and Born charges with their ground state (8 atoms, 72 k-points, 500-point k-mesh for the density and further k-points of its own for the field's response): 26 s on 16 vCPUs (AMD EPYC).", "pydefect, finite-size charge corrections, 22 runs: 2 to 3 s each on 4 vCPUs (AMD EPYC), summing to 58 s.", "Its runs, timed or not, include those on the perfect crystal, and the semilocal search for the defect's structures."]}}